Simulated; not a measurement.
{"material": "amorphous Sc₀.₉Ta₀.₁O₁.₆ on InGaAs₂", "family": "amorphous insulators on silicon, germanium and other cubic channels", "design": {"channel": "InGaAs2", "host": "Sc", "guest": "Ta", "share": 0.1, "nitrogen": 0}, "what": "one cell of amorphous Sc₀.₉Ta₀.₁O₁.₆", "formula": "Sc36Ta4O64", "method": "Quenched from the melt with the learned potential PET-MAD, which also gave the vibrations, and relaxed with its cell in r²SCAN (our DFT code). The gap with vibrations is from one snapshot, so its difference from the gap at rest is noisy. A gap is at Γ. It passes over one filled level for every 20 anions, and up to as many empty ones that are spread over fewer than ten atoms. The number of empty levels that are passed over is 1 in r²SCAN, 2 in HSE06, and in dielectric-dependent PBE0 2 at rest and 1 in the snapshot. So those four gaps may not all end on the same level. With 1 empty level passed over in each, and the same filled ones, the gaps would be 4.08, 5.21, 5.88 and 5.67 eV. Our DFT code is version 0.2.0, and VASP is version 6.6.1, in our patched build r10. PET-MAD gives forces in two ways, as the gradient of its energy and by a quicker direct prediction, which needn't agree with it. This cell was quenched with the gradient, and the glasses in the method's own check against measurements with the direct forces. The optical permittivity is from r²SCAN in VASP.", "check_against_measurements": {"summary": "This method failed its check, against internal photoemission from one group on 12 channels and photoemission from seven groups on silicon. Between channels, a change in the insulator's conduction edge over the channel's valence edge was 0.68 eV off (root mean square), where 0.5 was allowed and predicting no change gives 0.70. A change of insulator was 0.69 eV off for electrons, against 0.64, and 0.87 for holes, against 0.92. Without silica, both were about twice as far off as predicting no change. Against internal photoemission, the conduction edges of insulators other than silica lay 0.5 eV too low on silicon, on average, and 0.5 eV too high on germanium. Barriers for holes were 0.7 eV too high on average, and Al₂O₃'s and HfO₂'s on silicon 0.9 to 2.3 eV too high. Nine of the alloy channels weren't compared, SiGe among them. The channel's gap, which the barrier for electrons subtracts, is unchecked, as are the density, the permittivity and the bonds.", "properties": {}}, "caveats": ["By our own rule, a cell is partly crystallised if its cations' strongest Bragg peak is over half a perfect crystal's. Glassy ones have 0.15 to 0.4 of it, and some lie between.", "The hybrid's gaps of these glasses can miss those of real films by about 2 eV either way. Silica's is 9.9 eV against a measured 8.9 (Afanas'ev and Stesmans, 2000)."], "quench_ps": 14.1, "partly_crystallised": false, "density_g_cm3": 4.314, "optical_permittivity_zz": 4.172, "gap_ev": {"r2scan": 4.081, "hse06": 5.268, "dielectric_dependent_pbe0": 5.938, "dielectric_dependent_pbe0_with_vibrations": 5.672}, "cations": {"Sc": {"anions_around": 5.972, "median_bond_angstrom": 2.112}, "Ta": {"anions_around": 5.5, "median_bond_angstrom": 1.942}}, "largest_force_left_ev_angstrom": 0.033, "structure_from_learned_potential": {"lattice_angstrom": [[10.913, 0.0, 0.0], [0.0, 10.913, 0.0], [0.0, 0.0, 10.913]], "sites_fractional": [["O", 0.5161, 0.6716, 0.0972], ["O", 0.8003, 0.3377, 0.215], ["O", 0.707, 0.6022, 0.7571], ["O", 0.7227, 0.7383, 0.988], ["O", 0.214, 0.48, 0.3845], ["O", 0.2618, 0.5488, 0.6198], ["Sc", 0.5326, 0.9988, 0.8405], ["Sc", 0.2038, 0.6306, 0.2558], ["Sc", 0.0993, 0.5462, 0.7179], ["O", 0.4578, 0.1124, 0.5264], ["Sc", 0.2999, 0.2725, 0.8504], ["O", 0.4951, 0.9027, 0.9992], ["O", 0.9598, 0.3462, 0.0278], ["Sc", 0.7031, 0.6891, 0.1815], ["Sc", 0.3081, 0.2315, 0.556], ["O", 0.7956, 0.9257, 0.1524], ["Sc", 0.8118, 0.5884, 0.9135], ["Ta", 0.3658, 0.5342, 0.4841], ["O", 0.6284, 0.1682, 0.0585], ["O", 0.0851, 0.5813, 0.1144], ["Sc", 0.7258, 0.895, 0.3766], ["Sc", 0.0815, 0.1966, 0.1008], ["Sc", 0.4276, 0.781, 0.2292], ["O", 0.5965, 0.8375, 0.246], ["O", 0.9809, 0.4875, 0.5708], ["O", 0.4407, 0.3605, 0.9496], ["Sc", 0.9536, 0.8077, 0.7073], ["O", 0.2701, 0.7872, 0.1191], ["O", 0.3128, 0.2043, 0.3577], ["O", 0.8399, 0.5669, 0.1008], ["Sc", 0.3076, 0.9636, 0.0335], ["O", 0.083, 0.339, 0.2372], ["O", 0.24, 0.126, 0.713], ["O", 0.9238, 0.4764, 0.8051], ["Sc", 0.4947, 0.489, 0.1093], ["O", 0.8709, 0.0104, 0.4031], ["Sc", 0.6229, 0.9916, 0.1316], ["O", 0.1952, 0.6622, 0.8305], ["O", 0.1327, 0.2426, 0.5214], ["Sc", 0.9948, 0.3095, 0.8418], ["O", 0.0863, 0.7317, 0.3617], ["O", 0.9265, 0.5047, 0.3325], ["O", 0.4245, 0.3018, 0.7101], ["Sc", 0.985, 0.951, 0.2329], ["Sc", 0.2786, 0.3545, 0.2364], ["Sc", 0.4422, 0.9216, 0.5352], ["Sc", 0.8581, 0.8676, 0.9869], ["O", 0.3888, 0.101, 0.9125], ["O", 0.6239, 0.5341, 0.2516], ["O", 0.3244, 0.5135, 0.1636], ["Sc", 0.8083, 0.1696, 0.3159], ["O", 0.9462, 0.721, 0.8761], ["Sc", 0.6555, 0.7012, 0.602], ["Sc", 0.8083, 0.4717, 0.6565], ["O", 0.9308, 0.9629, 0.8287], ["O", 0.0883, 0.1573, 0.9113], ["O", 0.8155, 0.2268, 0.8873], ["O", 0.3473, 0.8991, 0.378], ["O", 0.4294, 0.3747, 0.479], ["O", 0.369, 0.6586, 0.3572], ["O", 0.8263, 0.7817, 0.5872], ["O", 0.1633, 0.0299, 0.1461], ["Sc", 0.0453, 0.3788, 0.4352], ["Sc", 0.577, 0.2482, 0.6044], ["O", 0.6755, 0.3583, 0.7031], ["O", 0.8122, 0.7397, 0.3285], ["O", 0.601, 0.8493, 0.504], ["Ta", 0.9647, 0.465, 0.1631], ["O", 0.0647, 0.9532, 0.6332], ["Sc", 0.4463, 0.2081, 0.0618], ["Sc", 0.7291, 0.4416, 0.3587], ["O", 0.9374, 0.1214, 0.1865], ["Ta", 0.1151, 0.0356, 0.7859], ["O", 0.4177, 0.0489, 0.1733], ["O", 0.9497, 0.1573, 0.7012], ["O", 0.6553, 0.0972, 0.7007], ["O", 0.3034, 0.8305, 0.6111], ["Sc", 0.7472, 0.3054, 0.0431], ["O", 0.6638, 0.4527, 0.9698], ["O", 0.483, 0.6192, 0.5839], ["Sc", 0.5083, 0.1961, 0.3439], ["O", 0.1567, 0.3788, 0.7958], ["Sc", 0.1224, 0.7336, 0.9867], ["O", 0.1107, 0.9959, 0.3939], ["O", 0.4741, 0.3202, 0.2089], ["O", 0.7144, 0.9865, 0.9039], ["O", 0.9081, 0.254, 0.4432], ["O", 0.0601, 0.7096, 0.6032], ["Sc", 0.2648, 0.0405, 0.2982], ["Sc", 0.1607, 0.8395, 0.4959], ["Sc", 0.549, 0.7365, 0.9271], ["Sc", 0.3494, 0.6906, 0.7254], ["O", 0.1878, 0.9164, 0.8859], ["Sc", 0.5464, 0.4422, 0.819], ["O", 0.5081, 0.8382, 0.7589], ["O", 0.6526, 0.2821, 0.4309], ["O", 0.4574, 0.6001, 0.8476], ["O", 0.0104, 0.8436, 0.0819], ["Ta", 0.8034, 0.0916, 0.7912], ["Sc", 0.0032, 0.1067, 0.5102], ["O", 0.7443, 0.5592, 0.5075], ["Sc", 0.9269, 0.6604, 0.456], ["O", 0.644, 0.0715, 0.3035], ["O", 0.2584, 0.2573, 0.0763]]}, "structure_after_r2scan": {"lattice_angstrom": [[10.855, -0.003, 0.228], [-0.003, 11.003, 0.027], [0.228, 0.027, 10.852]], "sites_fractional": [["O", 0.5157, 0.6674, 0.1008], ["O", 0.8019, 0.3398, 0.2195], ["O", 0.7007, 0.6022, 0.7673], ["O", 0.7238, 0.7389, 0.9949], ["O", 0.2109, 0.4818, 0.3844], ["O", 0.2621, 0.5525, 0.6157], ["Sc", 0.5362, 0.9871, 0.8373], ["Sc", 0.2014, 0.6283, 0.2531], ["Sc", 0.0981, 0.5477, 0.7172], ["O", 0.4607, 0.1168, 0.5261], ["Sc", 0.3004, 0.2692, 0.8483], ["O", 0.4909, 0.8916, 0.9932], ["O", 0.9633, 0.345, 0.0278], ["Sc", 0.698, 0.6847, 0.1858], ["Sc", 0.308, 0.2368, 0.554], ["O", 0.7975, 0.9326, 0.1573], ["Sc", 0.8122, 0.5895, 0.9175], ["Ta", 0.3674, 0.5388, 0.4762], ["O", 0.63, 0.1721, 0.0625], ["O", 0.0828, 0.5806, 0.1144], ["Sc", 0.7248, 0.8992, 0.3654], ["Sc", 0.0815, 0.1986, 0.0992], ["Sc", 0.4239, 0.7884, 0.2198], ["O", 0.5943, 0.8393, 0.2409], ["O", 0.9796, 0.4933, 0.5716], ["O", 0.4394, 0.3537, 0.9457], ["Sc", 0.956, 0.8096, 0.7086], ["O", 0.2671, 0.7843, 0.1135], ["O", 0.3156, 0.2006, 0.3584], ["O", 0.8367, 0.561, 0.1021], ["Sc", 0.3042, 0.9607, 0.0272], ["O", 0.0815, 0.3402, 0.2379], ["O", 0.2444, 0.1265, 0.7081], ["O", 0.923, 0.4758, 0.8076], ["Sc", 0.4959, 0.4863, 0.1122], ["O", 0.8676, 0.0123, 0.4052], ["Sc", 0.6248, 0.9937, 0.1256], ["O", 0.1936, 0.6605, 0.8281], ["O", 0.1315, 0.2436, 0.5192], ["Sc", 0.9958, 0.3089, 0.8399], ["O", 0.0855, 0.7353, 0.3609], ["O", 0.9243, 0.5058, 0.3355], ["O", 0.4257, 0.3046, 0.705], ["Sc", 0.9889, 0.9531, 0.2336], ["Sc", 0.2774, 0.3524, 0.2407], ["Sc", 0.4421, 0.9269, 0.5251], ["Sc", 0.86, 0.8664, 0.9916], ["O", 0.3944, 0.0968, 0.9072], ["O", 0.6184, 0.531, 0.2597], ["O", 0.3207, 0.5077, 0.1606], ["Sc", 0.8078, 0.1719, 0.3218], ["O", 0.9474, 0.7213, 0.8773], ["Sc", 0.6498, 0.7112, 0.6109], ["Sc", 0.8056, 0.478, 0.6604], ["O", 0.9322, 0.9654, 0.8345], ["O", 0.0946, 0.1598, 0.9087], ["O", 0.8161, 0.226, 0.8929], ["O", 0.3425, 0.9022, 0.3759], ["O", 0.4246, 0.3787, 0.4671], ["O", 0.3631, 0.6636, 0.3498], ["O", 0.8272, 0.7772, 0.5957], ["O", 0.161, 0.0281, 0.143], ["Sc", 0.0422, 0.3802, 0.4375], ["Sc", 0.5818, 0.2412, 0.6103], ["O", 0.6784, 0.3559, 0.705], ["O", 0.8087, 0.7395, 0.3284], ["O", 0.6032, 0.8537, 0.502], ["Ta", 0.9628, 0.4622, 0.165], ["O", 0.0674, 0.9545, 0.6317], ["Sc", 0.4463, 0.2047, 0.0588], ["Sc", 0.7272, 0.4453, 0.3664], ["O", 0.9398, 0.1235, 0.1914], ["Ta", 0.1175, 0.0357, 0.7832], ["O", 0.4165, 0.0396, 0.1642], ["O", 0.9536, 0.1557, 0.705], ["O", 0.6601, 0.0934, 0.7063], ["O", 0.3084, 0.834, 0.613], ["Sc", 0.7462, 0.3099, 0.0479], ["O", 0.6583, 0.4538, 0.9747], ["O", 0.4836, 0.6208, 0.5752], ["Sc", 0.5113, 0.203, 0.346], ["O", 0.1589, 0.3777, 0.7901], ["Sc", 0.1219, 0.7299, 0.988], ["O", 0.1089, 0.9951, 0.3917], ["O", 0.4735, 0.3188, 0.2053], ["O", 0.7117, 0.9873, 0.9148], ["O", 0.906, 0.2539, 0.4491], ["O", 0.0635, 0.7116, 0.6033], ["Sc", 0.2644, 0.0432, 0.2925], ["Sc", 0.1664, 0.8398, 0.4924], ["Sc", 0.5529, 0.7267, 0.9251], ["Sc", 0.3508, 0.6879, 0.7222], ["O", 0.1883, 0.9166, 0.881], ["Sc", 0.5461, 0.4421, 0.8193], ["O", 0.5273, 0.8249, 0.7536], ["O", 0.6535, 0.2827, 0.4344], ["O", 0.4531, 0.5976, 0.8474], ["O", 0.0099, 0.8416, 0.0839], ["Ta", 0.805, 0.0916, 0.7983], ["Sc", 0.0028, 0.1069, 0.5099], ["O", 0.7419, 0.5626, 0.5131], ["Sc", 0.9248, 0.664, 0.457], ["O", 0.6412, 0.0748, 0.3011], ["O", 0.2607, 0.251, 0.0818]]}, "run_times": ["r²SCAN and HSE06 on the channel's crystal in our DFT code (8 atoms): 279 s on 16 vCPUs (AMD EPYC).", "melt and quench of the insulator on the channel with PET-MAD, 10 runs (246 atoms): 811 to 1,333 s each on 16 vCPUs (AMD EPYC, Intel Xeon).", "r²SCAN relaxation of the stack in our DFT code, 10 runs (246 atoms): 301 to 502 s each on 16 vCPUs (AMD EPYC).", "melt, quench and vibrations of the glass with PET-MAD, on its energy's gradient, 6 runs (104 atoms): 2,960 to 3,583 s each on 4 vCPUs (AMD EPYC).", "r²SCAN relaxation of the glass in our DFT code, 6 runs (104 atoms): 109 to 654 s each on 16 vCPUs (AMD EPYC, Intel Xeon).", "levels of the glass in our DFT code, once with HSE06 and twice with dielectric-dependent PBE0, 6 runs (104 atoms): 210 to 414 s each on 16 vCPUs (AMD EPYC)."]}